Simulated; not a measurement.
{"formula": "Zr2GaSn", "space_group": "P2_1/m", "property": "orbital make-up of the electronic states", "method": {"name": "r²SCAN, with Löwdin's projections of the states", "program": "our DFT code", "known_error": "In our tests on 61 crystals, our DFT code and VASP agreed within 0.05 eV on a centre and 1 point on a share nine times in ten, but another choice of orbitals often changes a share by 10 to 60% of itself, and typically moves a centre by 0.1 eV, or by 0.3 for an early metal's d and 0.7 for a metal's p."}, "notes": ["Our DFT code projects the states on free atoms' orbitals, made orthogonal by Löwdin's method, and our own script averages over energy, so counts and shares are approximate.", "A shell's centre is the mean energy of the middle 80% of its filled states, over all its element's atoms, and its marks are the means around their 10% and 90% points. Its count includes its share of the bonds, so a formally empty shell has one too.", "Energies are from the Fermi level, and states are counted down to −17 eV. A shell may have gaps between its marks, so its centre is a mean and needn't be a level. Weight in a distant band can pull a mark far out, and the centre too.", "Densities of states are of both spins, and are converged to about 5%, except beside narrow peaks and in dips. Those at the Fermi level are averaged over about 0.1 eV, so beside a steep edge they take in its tail.", "The rest of the states lies in shells that aren't named, such as most elements' outer s, or in no orbital, as between the atoms. Most metals' empty p shells aren't projected on, so their neighbours' counts and shares take in part of that weight.", "These states are calculated without spin–orbit coupling, which would split Sn 5p."], "structure": {"cell": {"a": 5.652, "b": 3.998, "c": 7.95, "beta": 110.14}, "sites": [["Zr", "2e", 0.1928, 0.25, 0.4213], ["Zr", "2e", 0.7301, 0.25, 0.937], ["Ga", "2e", 0.1155, 0.25, 0.7961], ["Sn", "2e", 0.6149, 0.25, 0.2911]], "relaxed_in": "r²SCAN", "starting_structure": "a calculated one from the Alexandria database"}, "values": {"filled_shells": {"Zr 4d": {"electrons_per_atom": 3.1, "centre_eV": -1.74, "lower_mark_eV": -5.3, "upper_mark_eV": -0.4}, "Ga 4s": {"electrons_per_atom": 1.1, "centre_eV": -6.7, "lower_mark_eV": -9.4, "upper_mark_eV": -3.4}, "Ga 4p": {"electrons_per_atom": 2.4, "centre_eV": -2.62, "lower_mark_eV": -6.8, "upper_mark_eV": -1.0}, "Sn 5s": {"electrons_per_atom": 1.2, "centre_eV": -8.05, "lower_mark_eV": -9.7, "upper_mark_eV": -4.7}, "Sn 5p": {"electrons_per_atom": 2.9, "centre_eV": -2.96, "lower_mark_eV": -6.2, "upper_mark_eV": -1.3}}, "states_at_the_fermi_level_per_eV_per_atom": 0.42, "mean_states_per_eV_per_atom_in_ranges_from_the_fermi_level": {"−1.5 to 0 eV": 0.7, "−0.3 to 0 eV": 0.46, "0 to 0.3 eV": 0.41, "0 to 1.5 eV": 0.47}, "shares_at_the_fermi_level_percent": {"Zr 4d": 87, "Sn 5p": 5, "Ga 4p": 5, "the rest": 4}, "states_at_the_fermi_level_per_eV_per_atom_of_its_element": {"Zr 4d": 0.73, "Ga 4s": 0.004, "Ga 4p": 0.078, "Sn 5s": 0.004, "Sn 5p": 0.078}}, "ground_state": {"method": "r²SCAN", "program": "our DFT code", "energy_above_hull_meV_per_atom": 57, "magnetic_order": "none"}, "notes_on_the_results": {"notes": ["Within 1.5 eV of the Fermi level the density of states, per eV and atom and averaged over about 0.1 eV, is highest (0.92) at the lower end of that range. Within 1.5 eV of the Fermi level it is lowest (0.32) at +0.65 eV."]}, "run_times": {"this_property": ["Our DFT code, r²SCAN single point with density of states (8 atoms, 315 k-points, 1,989-point k-mesh for the density of states): 48 s on 16 vCPUs (Intel Xeon)."]}}